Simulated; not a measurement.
{"material": "amorphous SiO₂/largely crystalline HfO₂ with an oxide layer of 75% Mg and 25% Li", "family": "dipole layers between amorphous silica and largely crystalline hafnia", "design": {"dopant": "Mg", "codopant": "Li", "share": 25}, "added_cations_1e14_per_cm2": {"Li": 1.81, "Mg": 5.44}, "method": "Learned potentials made this structure. NEP89 quenched the two films, and PET-MAD relaxed them, and then, with every mass set to 25 u, melted the middle of the stack at 5000 K, held it at 3200 K for 4.5 ps, cooled it to 1400 K in 9 ps and then to 100 K, and relaxed it. r²SCAN at 500 eV (PAW, Γ point, dipole correction) then relaxed it for up to 12 steps, towards 0.12 eV/Å. Atoms tagged 0 stayed where the potentials put them, and those tagged 2 moved as one body. The undoped stacks' and crystalline oxides' values were calculated beforehand in the DFT code, with the same PAW files. A threshold shift is the vacuum step of a blank, which is the same stack with a layer of HfO₂, less this stack's.", "check_against_measurements": "This method missed its check: for six elements, differences between mean shifts were 0.32 V off, where 0.25 was allowed and predicting no change gives 0.44. That supports a large change's direction, and not its size. The other quantities are unchecked. No measured shift was compared for Li.", "limits": "There is no silicon channel, gate metal or fixed charge, and the layer was put at the interface by hand. The potentials have no explicit long-range electrostatics. PET-MAD's energies favour large dipoles more than r²SCAN's do, so it probably exaggerates differences between layers. The slab's free faces can set its gap. The melt's height is fixed by an assumed volume for each oxide, which the added thickness mostly repeats.", "note": "This is one small glass. Its step scatters from glass to glass by 0.6 to 1.2 V, depending on the layer, so only the mean of many is a prediction. A state's shares are as the DFT code divides it among the atoms, and another division would give other shares.", "zero_of_the_shifts": "The blank only adds HfO₂ to HfO₂, which should shift nothing, yet its vacuum step lies 0.26 ± 0.05 V from that of the stack with no layer, for an unknown cause. So the zero of these shifts is unsure by about that much, and those from the blank were mostly more negative than the measured ones.", "threshold_shift_of_all_cells_V": {"mean": -0.521, "standard_error": 0.086, "cells": 126, "mean_from_the_stack_with_no_layer": -0.262}, "r2SCAN": {"vacuum_step_hafnia_less_silica_eV": -1.959, "slab_gap_eV": 3.548, "highest_filled_state_shares": {"Si": 0.05, "O": 0.94, "Hf": 0.0, "Mg": 0.01, "Li": 0.0}, "lowest_empty_state_shares": {"Si": 0.0, "O": 0.4, "Hf": 0.6, "Mg": 0.0, "Li": 0.0}, "threshold_shift_V": 0.266, "largest_force_left_eV_per_angstrom": 0.094, "dopants": {"Li": {"effective_coordination_number": 2.56, "oxygen_bond_angstrom": 1.94, "share_of_its_oxygens_on_Si": 1.0, "share_of_its_oxygens_on_Hf": 0.2}, "Mg": {"effective_coordination_number": 4.03, "oxygen_bond_angstrom": 2.002, "share_of_its_oxygens_on_Si": 0.71, "share_of_its_oxygens_on_Hf": 0.52}}, "Si_O_Si_bridges": 38, "oxygens_on_one_Si": 20, "O_O_bonds": 0}, "structure_from_the_learned_potentials": {"cell_angstrom": [10.5, 10.5, 28.0], "elements": "Si O O O O O Si O O O O O Si Si O Si O O O Si O O O Si O Si Si Si O O Si Si O Si Si Si O O O Si Si O Si O O Si O O O O O Si O Si O O O O Si O Si O Si O O O O O O O O O O O O O O O Hf Hf O O O O O Hf Hf Hf Hf O O O O O O O Hf O Hf Hf O Hf O Hf Hf O O O O O Hf O O O O O O Hf O O O Hf O O Hf Hf O Hf O O Hf O Hf Hf O Hf O O O O O O Hf Hf Mg O Mg Li O Mg Mg O O Mg O O Mg O Li", "tags": "110111110011111110000100100001110110001000001000001010101010001011100111111222121221212111212211212222212221112112122112121111122212212211122211111111111111111", "positions_angstrom": [[8.782, 2.752, 11.482], [9.392, 7.565, 16.756], [5.498, 1.942, 7.82], [3.732, 7.129, 10.302], [10.117, 0.424, 13.974], [1.773, 5.252, 10.294], [2.421, 6.44, 9.527], [3.188, 1.821, 15.138], [8.62, 5.064, 6.721], [3.021, 6.167, 8.027], [4.064, 1.333, 12.466], [7.614, 1.509, 15.168], [5.298, 7.568, 10.615], [6.614, 0.259, 15.285], [3.005, 5.887, 15.226], [9.098, 8.026, 12.48], [6.291, 6.277, 10.922], [2.45, 4.68, 5.818], [6.457, 4.384, 8.049], [3.416, 8.642, 6.282], [3.221, 0.674, 7.46], [8.291, 5.933, 9.226], [1.993, 8.897, 7.077], [6.089, 3.212, 6.998], [6.76, 7.188, 17.135], [8.752, 9.887, 7.343], [2.376, 6.126, 6.512], [6.188, 8.374, 7.832], [5.011, 3.895, 5.995], [4.032, 1.427, 9.918], [1.756, 6.054, 14.13], [2.975, 1.032, 11.191], [9.232, 0.253, 6.043], [7.832, 5.726, 10.768], [9.617, 6.755, 15.324], [0.744, 7.982, 7.604], [3.233, 3.182, 7.813], [9.786, 8.64, 7.515], [1.214, 7.635, 9.171], [7.53, 5.58, 7.836], [8.826, 3.444, 6.622], [0.48, 1.343, 7.661], [0.002, 1.269, 6.101], [3.533, 9.895, 5.251], [8.818, 6.614, 11.741], [3.462, 3.5, 6.214], [7.404, 2.807, 6.15], [4.726, 8.61, 7.215], [8.807, 0.345, 8.662], [3.287, 2.171, 5.307], [7.727, 1.546, 11.745], [3.953, 1.818, 8.362], [9.698, 3.029, 12.764], [2.821, 0.724, 5.854], [2.763, 10.077, 13.848], [9.991, 2.781, 5.694], [2.599, 9.965, 11.182], [9.069, 2.975, 8.164], [4.408, 6.708, 15.352], [6.768, 6.92, 7.414], [9.789, 1.638, 8.721], [0.836, 6.633, 6.674], [3.766, 0.845, 14.014], [7.237, 9.408, 7.169], [1.84, 2.101, 11.235], [9.819, 2.074, 10.299], [7.995, 4.142, 11.065], [3.229, 7.18, 5.6], [1.272, 0.677, 5.34], [8.464, 5.667, 15.189], [6.588, 3.416, 16.977], [6.028, 8.424, 9.427], [1.492, 3.823, 17.395], [9.554, 5.329, 18.819], [3.47, 0.058, 17.24], [10.156, 5.363, 22.7], [2.099, 5.368, 22.739], [7.668, 3.62, 20.931], [2.75, 2.112, 17.117], [0.951, 0.113, 22.32], [10.295, 9.016, 11.978], [10.194, 3.612, 20.742], [2.101, 8.862, 22.739], [3.799, 8.786, 19.102], [4.901, 5.374, 22.681], [10.27, 0.098, 18.664], [3.532, 8.867, 21.204], [7.752, 1.842, 17.385], [10.347, 3.466, 18.359], [1.606, 6.815, 17.798], [4.903, 1.874, 22.682], [5.303, 0.248, 14.343], [10.193, 7.114, 20.743], [4.942, 7.119, 20.722], [1.004, 1.512, 18.121], [3.742, 1.9, 19.034], [8.784, 5.37, 21.227], [3.875, 5.455, 19.072], [8.784, 1.87, 21.226], [0.952, 7.115, 22.321], [7.67, 7.122, 20.931], [6.192, 0.122, 22.314], [4.901, 8.872, 22.678], [2.49, 8.694, 17.42], [0.953, 3.614, 22.321], [2.413, 0.114, 20.921], [4.941, 3.618, 20.726], [8.938, 0.092, 17.17], [6.302, 1.792, 18.888], [6.388, 5.321, 18.623], [6.194, 3.621, 22.314], [9.047, 1.891, 19.087], [6.279, 0.27, 16.906], [7.341, 5.372, 22.744], [9.604, 7.839, 14.076], [2.416, 3.618, 20.924], [10.157, 8.87, 22.698], [4.982, 0.139, 18.629], [6.284, 8.998, 18.76], [2.103, 1.864, 22.739], [1.842, 7.551, 13.432], [6.194, 7.122, 22.311], [9.296, 3.056, 16.713], [5.558, 5.589, 15.402], [5.276, 7.084, 18.663], [7.082, 5.288, 16.551], [8.975, 8.766, 19.047], [3.533, 1.867, 21.207], [7.344, 1.874, 22.749], [7.666, 0.124, 20.932], [5.238, 3.611, 18.639], [7.341, 8.873, 22.745], [3.532, 5.369, 21.206], [7.702, 8.921, 17.303], [2.413, 7.117, 20.919], [8.784, 8.873, 21.225], [1.027, 9.052, 18.762], [0.548, 6.075, 15.252], [3.997, 3.657, 17.114], [4.94, 0.12, 20.725], [10.161, 1.864, 22.695], [10.192, 0.11, 20.74], [10.371, 7.189, 18.603], [0.857, 9.406, 14.086], [1.337, 3.889, 11.617], [7.829, 9.002, 12.51], [6.184, 8.678, 13.515], [5.859, 1.41, 11.429], [1.205, 9.153, 15.973], [3.365, 8.578, 12.589], [2.764, 5.294, 17.312], [4.605, 7.839, 14.279], [4.124, 7.331, 16.901], [8.978, 0.146, 12.346], [1.684, 4.821, 13.2], [5.166, 8.543, 11.866], [9.432, 2.208, 14.55], [7.224, 9.258, 15.205], [1.12, 9.033, 10.598]]}, "structure_after_r2SCAN": {"cell_angstrom": [10.5, 10.5, 28.0], "elements": "Si O O O O O Si O O O O O Si Si O Si O O O Si O O O Si O Si Si Si O O Si Si O Si Si Si O O O Si Si O Si O O Si O O O O O Si O Si O O O O Si O Si O Si O O O O O O O O O O O O O O O Hf Hf O O O O O Hf Hf Hf Hf O O O O O O O Hf O Hf Hf O Hf O Hf Hf O O O O O Hf O O O O O O Hf O O O Hf O O Hf Hf O Hf O O Hf O Hf Hf O Hf O O O O O O Hf Hf Mg O Mg Li O Mg Mg O O Mg O O Mg O Li", "tags": "110111110011111110000100100001110110001000001000001010101010001011100111111222121221212111212211212222212221112112122112121111122212212211122211111111111111111", "positions_angstrom": [[8.815, 2.772, 11.467], [9.495, 7.494, 16.64], [5.498, 1.942, 7.82], [3.726, 7.091, 10.316], [10.222, 0.429, 13.814], [1.727, 5.22, 10.256], [2.406, 6.412, 9.522], [3.233, 1.807, 15.053], [8.62, 5.064, 6.721], [3.021, 6.167, 8.027], [4.09, 1.343, 12.42], [7.722, 1.488, 15.054], [5.3, 7.539, 10.589], [6.713, 0.247, 15.164], [3.094, 5.884, 15.148], [9.168, 7.976, 12.394], [6.294, 6.251, 10.912], [2.45, 4.68, 5.818], [6.457, 4.384, 8.049], [3.416, 8.642, 6.282], [3.221, 0.674, 7.46], [8.303, 5.927, 9.219], [1.993, 8.897, 7.077], [6.089, 3.212, 6.998], [6.872, 7.154, 16.996], [8.752, 9.887, 7.343], [2.376, 6.126, 6.512], [6.188, 8.374, 7.832], [5.011, 3.895, 5.995], [4.044, 1.435, 9.91], [1.861, 6.02, 14.036], [2.994, 1.023, 11.162], [9.232, 0.253, 6.043], [7.831, 5.698, 10.748], [9.71, 6.698, 15.203], [0.744, 7.982, 7.604], [3.233, 3.182, 7.813], [9.786, 8.64, 7.515], [1.218, 7.624, 9.166], [7.53, 5.58, 7.836], [8.826, 3.444, 6.622], [0.48, 1.343, 7.661], [0.002, 1.269, 6.101], [3.533, 9.895, 5.251], [8.847, 6.541, 11.728], [3.462, 3.5, 6.214], [7.404, 2.807, 6.15], [4.726, 8.61, 7.215], [8.807, 0.345, 8.662], [3.287, 2.171, 5.307], [7.792, 1.566, 11.827], [3.953, 1.818, 8.362], [9.807, 3.146, 12.671], [2.821, 0.724, 5.854], [2.85, 10.04, 13.808], [9.991, 2.781, 5.694], [2.637, 9.951, 11.158], [9.069, 2.975, 8.164], [4.509, 6.68, 15.252], [6.768, 6.92, 7.414], [9.789, 1.638, 8.721], [0.836, 6.633, 6.674], [3.832, 0.82, 13.953], [7.237, 9.408, 7.169], [1.826, 2.055, 11.209], [9.82, 2.056, 10.298], [7.96, 4.108, 11.029], [3.229, 7.18, 5.6], [1.272, 0.677, 5.34], [8.555, 5.615, 15.038], [6.697, 3.384, 16.858], [6.031, 8.406, 9.419], [1.608, 3.806, 17.326], [9.673, 5.299, 18.728], [3.582, 0.024, 17.127], [10.311, 5.326, 22.569], [2.254, 5.332, 22.608], [7.822, 3.584, 20.8], [2.852, 2.09, 17.026], [1.106, 0.076, 22.189], [10.368, 8.946, 11.879], [10.348, 3.575, 20.612], [2.255, 8.825, 22.608], [3.93, 8.75, 18.974], [5.056, 5.338, 22.55], [10.382, 0.057, 18.529], [3.686, 8.83, 21.074], [7.863, 1.815, 17.262], [10.454, 3.434, 18.243], [1.724, 6.787, 17.681], [5.057, 1.837, 22.552], [5.383, 0.262, 14.252], [10.348, 7.078, 20.612], [5.097, 7.082, 20.592], [1.098, 1.481, 17.976], [3.866, 1.867, 18.911], [8.939, 5.333, 21.096], [4.005, 5.425, 18.945], [8.938, 1.833, 21.096], [1.106, 7.078, 22.191], [7.824, 7.085, 20.801], [6.347, 0.086, 22.184], [5.056, 8.835, 22.548], [2.594, 8.675, 17.296], [1.108, 3.577, 22.191], [2.568, 0.078, 20.79], [5.096, 3.581, 20.596], [9.048, 0.057, 17.041], [6.427, 1.756, 18.768], [6.514, 5.293, 18.489], [6.348, 3.584, 22.183], [9.168, 1.85, 18.962], [6.385, 0.252, 16.781], [7.496, 5.335, 22.613], [9.679, 7.815, 13.992], [2.57, 3.581, 20.794], [10.311, 8.834, 22.568], [5.108, 0.101, 18.496], [6.418, 8.97, 18.626], [2.258, 1.827, 22.608], [1.91, 7.525, 13.358], [6.348, 7.085, 22.18], [9.397, 3.053, 16.596], [5.649, 5.549, 15.299], [5.404, 7.058, 18.529], [7.192, 5.25, 16.415], [9.103, 8.735, 18.914], [3.687, 1.83, 21.076], [7.498, 1.837, 22.618], [7.82, 0.087, 20.802], [5.363, 3.582, 18.504], [7.496, 8.836, 22.614], [3.686, 5.332, 21.076], [7.821, 8.881, 17.167], [2.568, 7.08, 20.789], [8.938, 8.836, 21.095], [1.154, 9.025, 18.647], [0.634, 6.013, 15.136], [4.107, 3.625, 16.996], [5.095, 0.083, 20.595], [10.316, 1.827, 22.565], [10.346, 0.074, 20.609], [10.495, 7.155, 18.477], [0.933, 9.392, 13.985], [1.292, 3.844, 11.593], [7.905, 8.958, 12.394], [6.272, 8.641, 13.411], [5.892, 1.526, 11.491], [1.267, 9.143, 15.881], [3.422, 8.548, 12.517], [2.876, 5.263, 17.208], [4.7, 7.817, 14.19], [4.246, 7.317, 16.792], [9.057, 0.097, 12.206], [1.855, 4.785, 13.111], [5.207, 8.547, 11.81], [9.518, 2.212, 14.406], [7.317, 9.245, 15.074], [1.186, 9.02, 10.528]]}, "run_times": ["melt and quench of 2 cells with the learned potential PET-MAD, 64 runs (159 atoms): 2,486 to 4,878 s each on 4 vCPUs (AMD EPYC, Intel Xeon).", "r²SCAN relaxation, 127 runs (159 atoms): 87 to 1,360 s each on 16 vCPUs (AMD EPYC, Intel Xeon).", "HSE06 single point, 4 runs (159 atoms): 569 to 758 s each on 16 vCPUs (Intel Xeon)."]}